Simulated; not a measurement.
{"reaction": "InH3(OH2) → InH3 + H2O", "what": "Loss of OH2 from aquatrihydridoindium as a neutral molecule, in the gas", "ligands": {"OH2": "aqua"}, "about": "Each species is calculated as one uncharged molecule in vacuum, in its lowest form found, whatever its form in a real solid, liquid or vapour. Molecules are chosen to fill series, and some have never been made.", "series": ["Loss of OH2 from MH3(OH2) as a neutral molecule, in the gas", "Loss of L from InH3L as a neutral molecule, in the gas", "Loss of OH2 from In(OH2)Z3 as a neutral molecule, in the gas"], "method": {"program": "The DFT code, in Gaussian basis sets, with all electrons and scalar relativity (X2C).", "structures": "Shapes, conformers and spins were searched with the learned potential OrbMol-v2. The lowest few of each spin were then relaxed in PBE0-D3(BJ), which also gave the harmonic vibrations. That used x2c-TZVPPall on C and H, and the energies' basis on other atoms.", "energies": "Single points on those structures, each with a search for lower electronic states, in x2c-TZVPPall (quadruple zeta from K on) with added diffuse functions, and with no counterpoise correction. Open shells are unrestricted, and so is a singlet where that lowers it. Each species has the spin that is lowest in ωB97M-V, which is the main method. ωB97M(2) is a double hybrid.", "CCSD(T)": "On restricted Hartree–Fock orbitals, in x2c-TZVPPall, plus MP2's change on going to x2c-QZVPPall with added diffuse functions. Hf to Hg instead have cc-pwCVTZ-PP and cc-pwCVQZ-PP, with core potentials. The valence is correlated, with any shells just under it, and the rest is frozen. It isn't extrapolated to a complete basis.", "thermal_terms": "An ideal gas at 1 bar, of rigid rotors with PBE0-D3(BJ)'s unscaled harmonic vibrations. The entropy of modes under about 100 cm⁻¹ is damped by Grimme's formula. Only one conformer counts, so entropies and free energies of floppy molecules are rough. All the methods share these terms, and the spin–orbit shift.", "charges_and_bond_orders": "Intrinsic charges and spin populations come from the DFT code's own form of intrinsic atomic orbitals, and bond orders are Wiberg–Mayer indices in similar orbitals.", "spin_orbit_coupling": "Its shift is that of self-consistent two-component PBE0, in a triple-zeta basis with spin–orbit core potentials on heavy atoms. A light degenerate radical has its first-order lowering instead, and a free F, Cl or Br atom has its hydride's shift plus that lowering (an atom's from the DFT code's built-in PBE atom)."}, "check_against_measurements": "On 25 measured binding enthalpies of neutral ligands (mostly CO on transition metals, and amines and ethers on group 13), ωB97M-V is off by a mean of 13 kJ/mol (12%), and misses the marks that were set beforehand. Its changes between like molecules are 52% off, and 23 of the 27 clear ones have the right sign. The other methods' mean errors are PBE0-D3(BJ) 14% (a miss), r²SCAN-D4 17% (a miss), ωB97M(2) 27% (a miss), CCSD(T) 9.9% on 18. CCSD(T)'s leaves out 2 cases with a free Cu atom or opposed spins, withheld by a rule made after this check showed that such values can be far off.", "check_of_the_search": "Of 139 random reactions that were searched again, with 2.5 times the effort and other random starts, 0 of 263 species and 2 of 32 saddles came out over 4 kJ/mol lower. The largest fall in a barrier was 41 kJ/mol (13%). The reaction enthalpies moved by a mean of 0.1 kJ/mol (0.04%). That leaves out 1 whose repeat hadn't ended.", "products_less_reactants": {"enthalpy_at_298_K_kJ_per_mol": {"ωB97M-V": 44.2, "PBE0-D3(BJ)": 42.2, "r²SCAN-D4": 47.9, "ωB97M(2)": 44.6, "CCSD(T)": 42.5}, "agreement": "The 5 values agree on its sign. They span 6 kJ/mol, or 13% of ωB97M-V's.", "its_parts_kJ_per_mol": {"ωB97M-V electronic energy": 51.4, "spin–orbit shift": -0.2, "PBE0-D3(BJ) zero-point energy": -9.9, "heating to 298 K": 2.8}, "PBE0-D3(BJ)_entropy_at_298_K_J_per_mol_K": 104, "ωB97M-V_Gibbs_energy_at_1_bar_kJ_per_mol": {"298 K": 13, "500 K": -8, "700 K": -28}, "D3(BJ)_dispersion's_part_of_PBE0's_value_kJ_per_mol": 3.6}, "the_broken_bond_in_PBE0-D3(BJ)": {"ligand": "OH2", "distances_Å": {"In–O": 2.441}, "bond_order": 0.23, "relaxed_force_constant_N_per_m": 41, "ligand's_intrinsic_charge_e": 0.13, "ligand's_Bader_charge_e": 0.04, "electronic_energy_to_part_the_unrelaxed_fragments_kJ_per_mol": 53, "their_relaxation_afterwards_kJ_per_mol": {"the rest": -3, "the ligand": 0}}, "ceilings_on_the_rate": {"method": "A rough ceiling, as no path was searched: the equilibrium constant, times the rate at which the two products would rejoin if every collision of hard spheres 5 Å across did so, and at most kT/h. A barrier to rejoining, a change of spin or the need to line up makes the real rate lower, perhaps by powers of ten. It's the forward rate alone, in the high-pressure limit, so a small molecule at a reactor's pressure can be far slower, and a surface far faster. The rates aren't checked against measurements, and an error of 10 kJ/mol changes one 8-fold at 300 °C. The methods share their entropies, whose error can be tenfold too, and isn't in the spread.", "200 °C": {"log10_of_the_rate_per_s": {"ωB97M-V": 10.5, "PBE0-D3(BJ)": 10.8, "r²SCAN-D4": 10.1, "ωB97M(2)": 10.5, "CCSD(T)": 10.7}, "spread_across_methods_in_powers_of_ten": 0.6, "in_ωB97M-V": {"set_by": "the products' parting", "ΔH_kJ_per_mol": 42, "log10_of_the_prefactor_of_exp(−ΔH/RT)_per_s": 15.2}}, "300 °C": {"log10_of_the_rate_per_s": {"ωB97M-V": 11.3, "PBE0-D3(BJ)": 11.5, "r²SCAN-D4": 11.0, "ωB97M(2)": 11.3, "CCSD(T)": 11.5}, "spread_across_methods_in_powers_of_ten": 0.5, "in_ωB97M-V": {"set_by": "the products' parting", "ΔH_kJ_per_mol": 41, "log10_of_the_prefactor_of_exp(−ΔH/RT)_per_s": 15.0}}, "400 °C": {"log10_of_the_rate_per_s": {"ωB97M-V": 11.8, "PBE0-D3(BJ)": 12.0, "r²SCAN-D4": 11.6, "ωB97M(2)": 11.8, "CCSD(T)": 12.0}, "spread_across_methods_in_powers_of_ten": 0.4, "in_ωB97M-V": {"set_by": "the products' parting", "ΔH_kJ_per_mol": 39, "log10_of_the_prefactor_of_exp(−ΔH/RT)_per_s": 14.9}}}, "species": [{"species": "InH3(OH2)", "name": "aquatrihydridoindium", "formula": "H5InO", "spin": "singlet", "starts_relaxed": {"by the learned potential": 40, "by DFT, until clearly higher": 5}, "in_PBE0-D3(BJ)": {"bonds_to_the_centre": [{"ligand": "H", "count": 1, "distances_Å": {"In–H": 1.726}, "bond_order": 0.94, "relaxed_force_constant_N_per_m": 187, "ligand's_intrinsic_charge_e": -0.19}, {"ligand": "H", "count": 2, "distances_Å": {"In–H": 1.737}, "bond_order": 0.93, "relaxed_force_constant_N_per_m": 177, "ligand's_intrinsic_charge_e": -0.21}, {"ligand": "OH2", "count": 1, "distances_Å": {"In–O": 2.441}, "bond_order": 0.23, "relaxed_force_constant_N_per_m": 41, "ligand's_intrinsic_charge_e": 0.13}], "angles_degrees": {"H–In–H": [118, 120], "H–In–O": [92, 99]}, "centre's_charge_e": {"intrinsic": 0.48, "Bader": 1.15}, "dipole_moment_D": 3.38, "highest_filled_level_eV": -7.57, "orbital_gap_eV": 6.39, "zero_point_energy_kJ_per_mol": 110.1, "entropy_at_298_K_J_per_mol_K": 314, "strongest_harmonic_infrared_bands_[cm⁻¹,km/mol]": [[417, 186], [604, 372], [639, 211], [1764, 373], [1775, 207]], "atoms_Å": "In 0.000 0.000 0.000; H -0.793 -0.943 -1.208; H 1.674 -0.285 0.363; H -0.935 0.960 1.105; O 0.557 1.964 -1.339; H 0.164 2.747 -0.946; H 1.507 2.106 -1.324"}}, {"species": "InH3", "name": "indium trihydride", "formula": "H3In", "spin": "singlet", "starts_relaxed": {"by the learned potential": 16, "by DFT, until clearly higher": 3}, "in_PBE0-D3(BJ)": {"bonds_to_the_centre": [{"ligand": "H", "count": 3, "distances_Å": {"In–H": 1.725}, "bond_order": 0.94, "relaxed_force_constant_N_per_m": 189, "ligand's_intrinsic_charge_e": -0.18}], "angles_degrees": {"H–In–H": [120]}, "centre's_charge_e": {"intrinsic": 0.55, "Bader": 1.1}, "dipole_moment_D": 0.0, "highest_filled_level_eV": -8.17, "orbital_gap_eV": 6.27, "zero_point_energy_kJ_per_mol": 43.5, "entropy_at_298_K_J_per_mol_K": 229, "strongest_harmonic_infrared_bands_[cm⁻¹,km/mol]": [[603, 333], [622, 185], [1812, 604]], "atoms_Å": "In 0.000 0.000 0.000; H -1.164 -0.651 -1.095; H 1.631 -0.562 -0.040; H -0.467 1.212 1.135"}}, {"species": "H2O", "name": "water", "formula": "H2O", "smiles": "O", "spin": "singlet"}], "run_times": ["search over shapes, conformers and spins, with the learned potential OrbMol-v2, 3 runs (3 to 7 atoms): 13 to 44 s each on 4 vCPUs (AMD EPYC).", "PBE0-D3(BJ) relaxations and vibrations, in the DFT code, 3 runs (3 to 7 atoms): 7 to 185 s each on 4 vCPUs (AMD EPYC).", "single points in four functionals, with PBE0's charges and bond orders, in the DFT code, 3 runs (3 to 7 atoms): 13 to 48 s each on 4 vCPUs (AMD EPYC).", "PBE0 single points without and with spin–orbit coupling, in the DFT code, 3 runs (3 to 7 atoms): 3 to 8 s each on 4 vCPUs (AMD EPYC).", "CCSD(T) in a triple-zeta basis, and MP2 in a quadruple-zeta one, in the DFT code (7 atoms): 16 s on 8 vCPUs (AMD EPYC).", "CCSD(T) in a triple-zeta basis, and MP2 in a quadruple-zeta one, in the DFT code, 2 runs (3 to 4 atoms): 3 to 9 s each on 4 vCPUs (AMD EPYC).", "PBE0-D3(BJ) single points of the two unrelaxed fragments, in the DFT code (4 atoms): 7 s on 4 vCPUs (AMD EPYC)."]}